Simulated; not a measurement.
{"material": "amorphous Sn₆₈Al₁₉Zn₇Ga₆ oxide", "family": "amorphous oxide semiconductors", "design": {"base": "Sn", "second": "Ga", "second_percent": 6, "third": "Zn", "third_percent": 7, "fourth": "Al", "fourth_percent": 19}, "nominal_atomic_percent": {"Al": 6.77, "Ga": 2.14, "O": 64.35, "Sn": 24.24, "Zn": 2.5}, "method": "One cell of this glass, which learned potentials quenched from the melt and DFT then relaxed. One cell's values scatter about the glass's. Springs kept the hot anions from pairing. So fast a quench leaves more disorder than a real glass has, and the composition may really crystallise or unmix. VASP then calculated the cells in r²SCAN+rVV10 at one k-point, without spin. A cell counts as relaxed if no force is over 0.15 eV/Å. A learned potential proposes how the ions follow a strain or a field, and directions in which it slides are pinned. That can leave one cell's modulus a fifth too high. The moduli are Voigt's averages, an upper bound. Neighbours are counted within 1.32 times the cation's usual distance to its three nearest anions, and their means are over the cations. The mean bond length averages each kind of bond's median. The formation energy is from the elements' crystals and molecules, whose runs had their own cutoff and k-meshes, with no correction. The electrons' responses are plain r²SCAN's. The spectrum is of independent electrons on a finer mesh, with the empty bands raised by HSE06's shift. Tauc's line is fitted where α is 30,000 to 200,000 per cm, and no gap is given where it ends well below the cells' lowest transitions. The index is at 633 nm, from ε∞ in a finite field, with that spectrum's dispersion.", "check_against_measurements": {"summary": "Against measurements on dense films and bulk glasses of oxides and oxynitrides, this method's mean error, and its root-mean-square error in a change, were: density 1% low and 5% (45 cases); Young's modulus 18% low and 21% (29 cases); index 1% high and 3% (34 cases); dielectric constant κ 3% low and 37% (76 cases); Tauc gap 13% low and 23% (31 cases, and 1 with no value). Over amorphous materials of all sorts, they were 1% high and 2% for 50 bond lengths, and 1% high and 13% for 53 coordination numbers. No formation energy or thermal conductivity was compared.", "properties": {"density": {"bar": "met", "least_change_taken_as_resolved": "12%"}, "Young's modulus": {"bar": "missed, with an error in a change of 21% (23% among films), against a bar of 11% and 64% for predicting no change", "least_change_taken_as_resolved": "26%"}, "refractive index": {"bar": "missed, with an error in a change of 4.1% among films, against a bar of 3.5% and 19% for predicting no change", "least_change_taken_as_resolved": "7%"}, "dielectric constant κ": {"bar": "missed, with an error in a change of 37% (45% among films), against a bar of 15% and 90% for predicting no change", "least_change_taken_as_resolved": "57%"}, "mean bond length": {"bar": "missed, with an error in a change of 2.7% among films, against a bar of 2% and 22% for predicting no change", "least_change_taken_as_resolved": "4%"}, "mean coordination number": {"bar": "missed, with an error in a change of 13% (15% among films), against a bar of 10% and 69% for predicting no change", "least_change_taken_as_resolved": "17%"}}}, "atoms_in_the_cell": {"Al": 6, "Ga": 2, "O": 63, "Sn": 24, "Zn": 3}, "density_g_per_cm3": 5.924, "youngs_modulus_gpa": 114.364, "mean_coordination": 5.429, "mean_bond_length_angstrom": 2.006, "formation_energy_ev_per_atom": -1.973, "bulk_modulus_gpa": 115.89, "shear_modulus_gpa": 42.816, "failures": [], "structure_from_the_learned_potential": {"cubic_cell_side_angstrom": 10.723, "positions_angstrom": {"Al": [[1.878, 7.722, 5.696], [9.037, 1.292, 3.45], [3.819, 1.866, 9.527], [5.576, 3.374, 7.688], [0.864, 6.618, 8.252], [5.108, 8.11, 5.11]], "Ga": [[5.983, 1.746, 4.643], [1.127, 3.37, 8.207]], "O": [[7.956, 5.084, 5.785], [9.883, 3.562, 7.33], [1.906, 5.917, 0.755], [5.204, 1.716, 10.551], [4.527, 0.919, 5.371], [5.126, 4.533, 6.401], [9.936, 1.566, 4.982], [1.923, 1.0, 4.764], [4.407, 9.215, 8.752], [2.152, 9.702, 2.692], [7.976, 3.321, 0.179], [0.115, 6.369, 6.68], [0.285, 9.916, 8.054], [1.108, 1.654, 7.439], [2.822, 6.151, 5.949], [6.986, 2.798, 5.781], [2.343, 3.622, 6.506], [8.979, 1.271, 9.423], [7.422, 0.205, 0.971], [5.033, 9.327, 3.658], [5.269, 3.28, 3.79], [7.208, 0.562, 3.837], [7.235, 5.144, 2.968], [9.084, 10.338, 6.358], [3.383, 8.552, 5.21], [8.191, 6.259, 0.932], [1.304, 6.675, 4.025], [0.518, 0.198, 0.35], [2.206, 1.832, 1.534], [7.025, 10.511, 8.546], [2.428, 4.084, 3.457], [0.734, 9.048, 5.224], [8.707, 7.616, 4.885], [5.01, 7.005, 1.325], [1.83, 5.176, 8.538], [7.022, 2.835, 8.509], [2.492, 3.031, 9.737], [5.265, 7.268, 6.846], [4.443, 1.004, 2.739], [4.407, 2.013, 7.846], [4.544, 9.833, 0.863], [9.466, 10.227, 3.373], [6.408, 9.21, 5.858], [10.512, 7.025, 9.555], [4.27, 4.138, 1.079], [10.498, 8.385, 1.653], [2.807, 0.459, 9.739], [8.959, 9.175, 10.231], [8.395, 5.587, 8.56], [4.667, 4.454, 8.824], [3.711, 6.642, 9.458], [7.363, 8.781, 2.634], [10.585, 4.055, 1.68], [1.996, 7.833, 7.62], [8.297, 8.119, 7.859], [9.619, 1.441, 1.768], [2.354, 8.749, 10.497], [5.708, 6.685, 4.198], [6.472, 7.808, 9.691], [10.449, 4.429, 4.605], [8.383, 2.969, 3.474], [2.599, 10.449, 6.813], [10.689, 3.358, 9.767]], "Sn": [[3.726, 2.914, 2.469], [0.418, 0.142, 6.096], [8.102, 9.467, 4.728], [9.07, 10.192, 8.429], [2.498, 10.515, 0.919], [3.173, 4.872, 10.332], [3.333, 10.332, 4.2], [8.898, 6.622, 6.583], [6.182, 8.792, 7.88], [8.471, 7.186, 9.854], [2.333, 9.592, 8.554], [1.547, 4.848, 5.115], [5.962, 10.342, 2.222], [8.81, 3.611, 9.024], [9.514, 10.102, 1.238], [4.554, 8.122, 10.497], [7.027, 1.347, 10.02], [9.064, 3.327, 5.494], [0.398, 2.273, 0.686], [3.965, 5.881, 7.549], [6.675, 6.934, 2.305], [2.958, 1.689, 6.451], [8.603, 4.2, 1.852], [6.229, 4.789, 4.76]], "Zn": [[0.535, 8.478, 3.383], [1.273, 5.348, 2.421], [0.905, 7.511, 0.37]]}}, "structure_relaxed_by_dft": {"cubic_cell_side_angstrom": 10.687, "positions_angstrom": {"Al": [[1.868, 7.693, 5.674], [9.023, 1.294, 3.435], [3.811, 1.864, 9.506], [5.57, 3.347, 7.637], [0.867, 6.593, 8.223], [5.091, 8.08, 5.094]], "Ga": [[5.983, 1.733, 4.64], [1.118, 3.362, 8.186]], "O": [[7.911, 5.073, 5.775], [9.855, 3.552, 7.308], [1.908, 5.891, 0.746], [5.185, 1.712, 10.541], [4.524, 0.912, 5.367], [5.096, 4.51, 6.366], [9.916, 1.572, 4.966], [1.916, 1.007, 4.734], [4.389, 9.188, 8.711], [2.141, 9.658, 2.688], [7.934, 3.308, 0.187], [0.12, 6.34, 6.649], [0.284, 9.877, 8.031], [1.098, 1.644, 7.418], [2.816, 6.126, 5.916], [6.963, 2.775, 5.811], [2.338, 3.611, 6.482], [8.964, 1.274, 9.393], [7.403, 0.211, 0.964], [5.03, 9.293, 3.646], [5.264, 3.268, 3.776], [7.203, 0.561, 3.813], [7.222, 5.132, 2.969], [9.043, 10.314, 6.333], [3.372, 8.521, 5.192], [8.167, 6.234, 0.927], [1.282, 6.662, 4.017], [0.513, 0.19, 0.346], [2.203, 1.821, 1.544], [6.993, 10.492, 8.513], [2.413, 4.067, 3.452], [0.718, 9.017, 5.22], [8.677, 7.581, 4.844], [4.991, 6.967, 1.317], [1.835, 5.158, 8.505], [7.0, 2.823, 8.487], [2.475, 3.019, 9.732], [5.258, 7.235, 6.82], [4.437, 1.0, 2.738], [4.392, 1.999, 7.826], [4.532, 9.797, 0.864], [9.458, 10.195, 3.365], [6.392, 9.18, 5.833], [10.473, 6.997, 9.519], [4.28, 4.13, 1.09], [10.429, 8.333, 1.652], [2.796, 0.461, 9.704], [8.922, 9.144, 10.194], [8.368, 5.567, 8.529], [4.665, 4.422, 8.793], [3.714, 6.621, 9.417], [7.355, 8.755, 2.603], [10.556, 4.051, 1.687], [1.991, 7.806, 7.588], [8.27, 8.1, 7.82], [9.592, 1.451, 1.759], [2.346, 8.709, 10.467], [5.681, 6.668, 4.175], [6.451, 7.781, 9.658], [10.389, 4.431, 4.584], [8.338, 2.956, 3.469], [2.593, 10.416, 6.778], [10.644, 3.37, 9.749]], "Sn": [[3.717, 2.906, 2.473], [0.412, 0.153, 6.069], [8.08, 9.439, 4.707], [9.038, 10.164, 8.399], [2.486, 10.473, 0.919], [3.192, 4.858, 10.302], [3.326, 10.296, 4.19], [8.87, 6.605, 6.55], [6.162, 8.77, 7.849], [8.437, 7.158, 9.822], [2.318, 9.564, 8.522], [1.526, 4.831, 5.099], [5.946, 10.315, 2.211], [8.776, 3.602, 8.999], [9.477, 10.067, 1.232], [4.536, 8.097, 10.46], [7.006, 1.352, 9.99], [9.026, 3.316, 5.481], [0.411, 2.274, 0.684], [3.952, 5.85, 7.516], [6.659, 6.912, 2.292], [2.95, 1.687, 6.425], [8.577, 4.188, 1.851], [6.202, 4.783, 4.737]], "Zn": [[0.5, 8.458, 3.381], [1.257, 5.36, 2.42], [0.892, 7.478, 0.379]]}}, "run_times": ["melt and quench on the learned potential PET-MAD-S 1.6 (with VASP's single points, to correct its pressure), 6 runs (98 to 104 atoms): 3,590 to 5,152 s each on 16 vCPUs (AMD EPYC).", "r²SCAN+rVV10 relaxation in VASP, 6 runs (98 to 104 atoms): 527 to 2,749 s each on 16 vCPUs (AMD EPYC, Intel Xeon).", "r²SCAN response to a field in VASP, 4 runs (98 to 101 atoms): 1,043 to 3,062 s each on 16 vCPUs (AMD EPYC, Intel Xeon).", "r²SCAN+rVV10 force constants in VASP, 4 runs (98 to 101 atoms): 1,303 to 2,034 s each on 16 vCPUs (AMD EPYC, Intel Xeon).", "r²SCAN+rVV10 elastic constants in VASP, 6 runs (98 to 104 atoms): 2,291 to 3,660 s each on 16 vCPUs (AMD EPYC, Intel Xeon).", "HSE06 levels in VASP, 4 runs (98 to 101 atoms): 150 to 407 s each on 16 vCPUs (AMD EPYC, Intel Xeon).", "r²SCAN optical spectrum in VASP, 4 runs (98 to 101 atoms): 1,778 to 4,217 s each on 16 vCPUs (AMD EPYC)."]}